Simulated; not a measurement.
{"formula": "GaCrV3Se8", "space_group": "R3m", "property": "lattice thermal conductivity", "of": {"temperature_K": 300}, "method": {"name": "the phonons' Boltzmann equation with three-phonon, four-phonon and isotope scattering but none by spins, and wave-like tunnelling between branches, on forces from r²SCAN", "program": "The DFT code, phono3py 4.13 and FourPhonon 1.3, with our own scripts for the force constants", "known_error": "In our test of r²SCAN near 300 K on 44 crystals that are bonded in three dimensions, it lay typically 13% above single crystals' measured values and 50% above polycrystals', and one in ten was off by a factor of 2. None of those was a metal or a magnet, or held hydrogen."}, "notes": ["The crystal is taken as perfectly ordered, and any mixing of its elements on one kind of site, as in a solid solution, would usually lower the conductivity, and greatly if their masses differ widely.", "The conductivity is a mean over directions, for the perfect lattice as it is at 0 K, whether or not that survives to this temperature.", "The force constants were fitted to the forces in 108 randomly displaced supercells, without the long-range forces of Born charges, for which the crystal's gap in r²SCAN is too narrow.", "The forces are those of the ferromagnetic state that was calculated, at 0 K. Heat that the spins carry is left out, and so is their scattering of phonons. That scattering would lower the lattice's part, above all where the spins are disordered. In our test at 300 K, MnF₂, MnO and MnTe, and NiO and Fe₂O₃ with a U, came out at 0.7 to 1.4 times their measured conductivities, but Cr₂O₃ at 3.4 times.", "The strongest bonds set the cubic forces' share, which says little of a loosely held atom.", "The carriers' medians are weighted by the heat that each mode carries, and that of the free path needn't be the product of the other two. These medians follow whichever modes still carry the heat, so more scattering can raise them.", "Branches are counted from the lowest at each wavevector.", "The phonons' mesh has 729 wavevectors, and a listed mode's share of the heat is that of all its equivalent wavevectors together. The modes nearest Γ also stand for the longer waves that the mesh misses, so their shares, and those of the lowest frequencies, depend on the mesh.", "Tunnelling between branches is in the conductivity, and is left out of the shares of the heat and of the medians.", "An element's sites are numbered in the order in which the structure lists them.", "The heat capacity and the diffusivity too are the vibrations' alone.", "Wavevectors q are in the reciprocal axes of the conventional cell.", "The remaining notes are on the crystal's structure and ground state.", "r²SCAN can choose the wrong magnetic order, or give one to a crystal that really has none."], "caution": "The crystal's structure or ground state is in some doubt; see the notes after the results.", "values": {"conductivity_W_per_m_K": 5.9, "conductivity_by_axis_W_per_m_K": {"a": 5.9, "b": 5.9, "c": 5.9}, "isotopically_pure_conductivity_W_per_m_K": 6.0, "conductivity_in_100_nm_grains_W_per_m_K": 2.9, "conductivity_by_axis_within_one_100_nm_grain_W_per_m_K": {"a": 3.0, "b": 3.0, "c": 2.9}, "frequency_below_which_heat_is_carried_in_100_nm_grains_cm-1": {"50%": 54, "90%": 96}, "percent_of_heat_by_the_lowest_three_branches_in_100_nm_grains": 84, "lattice_thermal_diffusivity_mm2_per_s": 3.2, "isochoric_heat_capacity_MJ_per_m3_K": 1.82, "heat_carriers": {"median_free_path_nm": 89, "median_speed_km_per_s": 2.5, "median_lifetime_ps": 32, "percent_of_heat_capacity_that_carries_half_the_heat": 0.61}, "frequency_below_which_heat_is_carried_cm-1": {"50%": 40, "90%": 75}, "percent_of_heat_by_frequency_cm-1": {"0 to 20": 9, "20 to 30": 26, "30 to 40": 14, "40 to 50": 13, "50 to 60": 16, "60 to 70": 10, "70 to 80": 4, "80 to 90": 2, "90 to 100": 2, "over 100": 4}, "percent_of_heat_by_branch": {"1": 22, "2": 36, "3": 33, "4": 1, "5": 1, "6": 1, "7 to 39": 5}, "modes_that_carry_the_most_heat": [{"branch": 3, "at": "q = (1/9, 0, 0)", "equivalent_wavevectors": 6, "frequency_cm-1": 27, "speed_km_per_s": 4.5, "lifetime_ps": 120, "percent_of_heat": 8.6}, {"branch": 2, "at": "q = (1/9, 0, 0)", "equivalent_wavevectors": 6, "frequency_cm-1": 15, "speed_km_per_s": 2.6, "lifetime_ps": 200, "percent_of_heat": 4.8}, {"branch": 3, "at": "q = (0, 0, 1/3)", "equivalent_wavevectors": 2, "frequency_cm-1": 29, "speed_km_per_s": 4.6, "lifetime_ps": 140, "percent_of_heat": 4.2}, {"branch": 2, "at": "q = (1/9, 0, 1/3)", "equivalent_wavevectors": 6, "frequency_cm-1": 23, "speed_km_per_s": 2.7, "lifetime_ps": 130, "percent_of_heat": 3.2}, {"branch": 2, "at": "q = (0, 1/9, 1/3)", "equivalent_wavevectors": 6, "frequency_cm-1": 23, "speed_km_per_s": 2.7, "lifetime_ps": 120, "percent_of_heat": 2.9}, {"branch": 3, "at": "q = (0, 1/9, 1/3)", "equivalent_wavevectors": 6, "frequency_cm-1": 35, "speed_km_per_s": 4.1, "lifetime_ps": 48, "percent_of_heat": 2.7}, {"branch": 3, "at": "q = (1/9, 0, 1/3)", "equivalent_wavevectors": 6, "frequency_cm-1": 37, "speed_km_per_s": 4.2, "lifetime_ps": 42, "percent_of_heat": 2.5}, {"branch": 3, "at": "q = (1/9, 1/9, 1/3)", "equivalent_wavevectors": 12, "frequency_cm-1": 50, "speed_km_per_s": 4.0, "lifetime_ps": 24, "percent_of_heat": 2.1}], "heat_capacity_weighted_anharmonic_linewidth_percent_of_frequency": 1.1, "cubic_forces_at_classical_thermal_displacements_percent_of_harmonic": 18, "four_phonon_percent_of_heat_carrying_phonons_scattering": 2, "tunnelling_percent_of_conductivity": 2}, "structure": {"cell": {"a": 7.292, "c": 18.063}, "sites": [["Ga", "3a", 0, 0, 0], ["Cr", "3a", 0, 0, 0.3761], ["V", "9b", 0.1896, 0.8104, 0.2012], ["Se", "3a", 0, 0, 0.1347], ["Se", "3a", 0, 0, 0.6253], ["Se", "9b", 0.1641, 0.8359, 0.4531], ["Se", "9b", 0.178, 0.822, 0.9501]], "relaxed_in": "r²SCAN", "starting_structure": "a calculated one from the Alexandria database"}, "ground_state": {"method": "r²SCAN", "program": "dft", "energy_above_hull_meV_per_atom": 0, "magnetic_order": "ferromagnetic"}, "notes_on_the_results": {"notes": ["The conductivity would be 3% higher without four-phonon scattering, and unchanged in the relaxation-time approximation.", "Our own correction for the longest sound waves, which phono3py's mesh samples poorly, gives 15% of the conductivity.", "The grains' walls are taken to scatter every phonon. The conductivity in grains includes 0.11 W/(m K) of tunnelling, which was calculated again with the walls' scattering added to the modes' widths. The values by axis within one grain include tunnelling.", "By the fitted force constants, the lowest optical mode at Γ is 89 cm⁻¹, with 71% of its kinetic energy on Se (31% on Se3 and 29% on Se2) and 20% on V; and the lowest mode of the waves that double the cell, at q = (0, 0, 3/2), is 48 cm⁻¹, moving the atoms mostly perpendicular to c, with 71% of its kinetic energy on Se (26% on Se4 and 23% on Se3) and 25% on V. A mode can be low because its atoms are heavy, so these shares needn't show which atom is held most loosely.", "A separate calculation of its harmonic spectrum, by frozen waves, found no imaginary mode at its own wavevectors.", "The remaining notes are on the crystal's structure and ground state.", "Calculated moments can open a gap as narrow as this crystal's in one that is really a metal, as r²SCAN's do in TaSe₂, though a real gap may also be wider."]}, "run_times": {"this_property": ["Drawing of randomly displaced supercells: 1 s on 4 vCPUs (AMD EPYC).", "r²SCAN single point, 112 runs (spin-polarised): from 49 s (39 atoms, 24 k-points) to 6.3 min (65 atoms, 40 k-points) on 16 vCPUs, summing to 3.8 h.", "phono3py and FourPhonon, phonon Boltzmann transport with three-phonon scattering and randomly sampled four-phonon processes, after a fit of force constants to given forces (13 atoms, 729 three-phonon q-points): 6.0 min on 16 vCPUs (AMD EPYC).", "Together these used 62 vCPU-hours."]}}